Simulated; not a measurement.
{"material": "amorphous SiO₂/largely crystalline HfO₂ with an oxide layer of Mg, at 10.9×10¹⁴ cations/cm²", "family": "thinner and thicker dipole layers between amorphous silica and largely crystalline hafnia", "design": {"dopant": "Mg", "codopant": null, "share": 50, "cations": 12}, "added_cations_1e14_per_cm2": {"Mg": 10.88}, "method": "Learned potentials made this structure. NEP89 quenched the two films, and PET-MAD relaxed them, and then, with every mass set to 25 u, melted the middle of the stack at 5000 K, held it at 3200 K for 4.5 ps, cooled it to 1400 K in 9 ps and then to 100 K, and relaxed it. r²SCAN at 500 eV (PAW, Γ point, dipole correction) then relaxed it for up to 12 steps, towards 0.12 eV/Å. Atoms tagged 0 stayed where the potentials put them, and those tagged 2 moved as one body. The undoped stacks' and crystalline oxides' values were calculated beforehand in the DFT code, with the same PAW files. A threshold shift is the vacuum step of a blank, which is the same stack with a layer of HfO₂, less this stack's. The blank's layer has as many cations as this one. What HSE06 adds to the blank is taken from a blank with eight. No cell was tested for whether bonds still join the silica to the hafnia.", "check_against_measurements": "At this dose the method failed its check. With La, Al and Y, mean shifts from the blank were 0.37 V off, where predicting no shift gives 0.29, though the three came out in the measured order. From the stack with no layer, which wasn't the check's zero, they were 0.20 V off. The measured values were interpolated or scaled from other doses, and the other elements and quantities are unchecked at this one. Measured with Mg alone, in other stacks: −0.2 V (Ritzenthaler et al., ICICDT 2015) and −0.5 V (Sato et al., VLSI Symposium 2008), both at unknown doses.", "limits": "There is no silicon channel, gate metal or fixed charge, and the layer was put at the interface by hand. The potentials have no explicit long-range electrostatics. PET-MAD's energies favour large dipoles more than r²SCAN's do, so it probably exaggerates differences between layers. The slab's free faces can set its gap. The melt's height is fixed by an assumed volume for each oxide, which the added thickness mostly repeats.", "note": "This is one small glass. Its step scatters from glass to glass by 0.6 to 1.2 V, depending on the layer, so only the mean of many is a prediction. A state's shares are as the DFT code divides it among the atoms, and another division would give other shares.", "zero_of_the_shifts": "The blank only adds HfO₂ to HfO₂, which should shift nothing, yet its vacuum step lies 0.41 ± 0.05 V from that of the stack with no layer, for an unknown cause. So the zero of these shifts is unsure by about that much, and those from the blank were mostly more negative than the measured ones.", "threshold_shift_of_all_cells_V": {"mean": -0.498, "standard_error": 0.091, "cells": 128, "mean_from_the_stack_with_no_layer": -0.088}, "r2SCAN": {"vacuum_step_hafnia_less_silica_eV": -3.589, "slab_gap_eV": 1.52, "highest_filled_state_shares": {"O": 0.95, "Si": 0.02, "Hf": 0.0, "Mg": 0.02}, "lowest_empty_state_shares": {"O": 0.39, "Si": 0.0, "Hf": 0.6, "Mg": 0.0}, "threshold_shift_V": 1.916, "largest_force_left_eV_per_angstrom": 0.101, "dopants": {"Mg": {"effective_coordination_number": 4.64, "oxygen_bond_angstrom": 2.058, "share_of_its_oxygens_on_Si": 0.61, "share_of_its_oxygens_on_Hf": 0.48}}, "Si_O_Si_bridges": 39, "oxygens_on_one_Si": 18, "O_O_bonds": 0}, "structure_from_the_learned_potentials": {"cell_angstrom": [10.5, 10.5, 29.0], "elements": "O O O O O Si Si O Si Si Si Si O O O O O O Si O O O Si O Si Si O Si Si O O O O O O Si O O O O Si O O O O Si Si Si O O O Si Si Si O O O O O O O Si O O O Si O O Si Si O O Hf O O O Hf Hf O O O O Hf O O Hf O O Hf O Hf O O O Hf O O O O O Hf Hf O O O O O O O Hf O O O O O O O Hf Hf Hf Hf O O O O O Hf O O Hf Hf O O Hf Hf O O Hf Hf O Hf Hf O O O Mg Mg O Mg O O Mg Mg O Mg O Mg O Mg O Mg O Mg O O Mg O Mg", "tags": "000111011101001011000011101100111010001100010100101011000010011110001111122112112121112111222211122221122222211211121122211122222212112112111221111111111111111111111111", "positions_angstrom": [[0.65, 7.372, 8.868], [7.923, 1.244, 9.097], [8.606, 9.774, 6.084], [4.386, 2.128, 11.449], [3.121, 10.236, 10.997], [7.433, 7.07, 10.29], [7.054, 9.508, 6.527], [5.186, 10.386, 12.597], [7.943, 2.851, 9.51], [7.312, 8.767, 14.697], [3.577, 5.791, 7.459], [10.19, 9.048, 15.056], [9.646, 9.429, 8.392], [1.666, 3.479, 5.532], [8.907, 7.872, 10.378], [0.365, 2.667, 7.63], [1.982, 3.689, 10.781], [2.684, 5.968, 11.723], [6.63, 6.561, 7.262], [2.725, 1.775, 7.154], [2.504, 6.864, 6.86], [7.392, 6.573, 8.707], [3.264, 1.999, 14.527], [1.155, 1.261, 11.575], [5.43, 3.402, 11.256], [6.426, 0.661, 8.834], [5.519, 0.307, 10.071], [8.958, 3.065, 12.551], [10.016, 9.482, 6.824], [9.395, 3.806, 5.759], [8.842, 3.076, 10.889], [6.198, 7.994, 10.686], [8.56, 1.277, 17.818], [0.58, 0.2, 6.641], [6.159, 3.618, 12.671], [1.262, 1.297, 7.643], [8.175, 3.65, 8.072], [7.003, 2.709, 5.833], [6.429, 3.098, 10.032], [4.526, 4.603, 10.713], [0.353, 3.848, 6.484], [1.536, 0.612, 9.072], [5.041, 6.431, 7.551], [10.117, 0.111, 15.349], [3.737, 4.37, 6.713], [3.194, 6.229, 13.281], [5.783, 1.675, 6.142], [3.136, 2.977, 6.148], [1.087, 8.474, 14.546], [4.432, 2.27, 5.415], [2.628, 0.524, 14.69], [7.929, 3.869, 6.486], [2.983, 4.975, 10.469], [1.585, 0.062, 10.571], [6.676, 9.743, 8.1], [6.801, 7.912, 6.357], [5.627, 1.62, 7.777], [6.175, 0.134, 5.7], [4.554, 5.518, 13.895], [0.434, 5.36, 7.1], [0.163, 8.031, 6.407], [10.158, 8.46, 9.6], [0.599, 9.298, 10.664], [8.545, 4.296, 13.566], [6.877, 8.169, 16.177], [0.928, 6.899, 7.313], [2.892, 5.455, 8.89], [7.207, 5.324, 6.375], [4.515, 0.522, 11.279], [1.482, 2.768, 12.016], [6.886, 10.348, 14.97], [2.034, 5.77, 14.334], [10.271, 2.755, 18.061], [1.534, 0.187, 21.572], [10.278, 8.293, 23.582], [6.754, 6.523, 19.93], [6.795, 7.539, 18.1], [3.281, 1.604, 22.055], [10.293, 6.574, 19.974], [10.284, 1.444, 19.87], [6.783, 0.234, 23.527], [4.017, 8.469, 16.086], [10.279, 6.852, 22.058], [8.848, 8.63, 14.235], [3.252, 4.084, 19.545], [8.464, 5.076, 19.501], [5.03, 7.967, 21.768], [3.287, 1.476, 19.811], [1.597, 0.166, 19.471], [7.161, 2.725, 15.888], [5.031, 9.44, 23.157], [8.542, 5.439, 21.573], [3.28, 0.235, 23.528], [8.527, 7.965, 21.771], [3.194, 2.766, 17.952], [5.014, 1.134, 17.663], [10.209, 5.385, 15.646], [6.777, 8.293, 23.585], [5.03, 2.718, 21.765], [6.782, 5.483, 23.527], [5.031, 4.19, 23.156], [1.575, 5.367, 19.391], [10.175, 2.716, 15.92], [10.283, 5.484, 23.532], [3.281, 5.485, 23.53], [3.281, 8.295, 23.583], [8.542, 0.187, 21.573], [1.533, 5.437, 21.573], [10.283, 0.233, 23.53], [8.507, 4.465, 15.641], [10.25, 4.113, 19.6], [8.531, 2.716, 21.77], [3.307, 6.578, 19.882], [8.236, 8.838, 18.792], [0.05, 9.457, 19.295], [1.53, 7.965, 21.772], [8.525, 6.392, 17.955], [10.068, 7.758, 18.339], [3.279, 6.855, 22.057], [6.778, 6.854, 22.058], [1.531, 9.44, 23.158], [6.733, 3.94, 19.521], [4.976, 3.714, 17.704], [1.492, 3.926, 17.855], [5.035, 0.191, 21.572], [10.283, 3.043, 23.58], [8.531, 9.439, 23.157], [6.779, 3.044, 23.581], [1.534, 2.716, 21.768], [1.533, 4.189, 23.157], [8.663, 0.141, 19.446], [3.283, 3.043, 23.582], [5.084, 6.441, 17.821], [4.976, 5.167, 19.401], [6.78, 1.606, 22.057], [5.604, 9.124, 18.406], [10.079, 8.223, 16.457], [8.534, 4.189, 23.157], [4.866, 0.105, 19.433], [6.768, 1.098, 19.778], [6.721, 2.566, 17.884], [10.282, 1.602, 22.056], [5.032, 5.44, 21.571], [1.454, 1.297, 17.787], [7.539, 5.81, 11.26], [7.043, 5.591, 13.039], [2.922, 9.084, 14.518], [8.322, 1.747, 13.272], [5.291, 6.918, 15.231], [6.815, 5.43, 15.219], [4.842, 2.1, 14.502], [1.102, 1.211, 15.81], [3.484, 7.782, 18.029], [3.112, 9.47, 19.088], [8.594, 1.329, 15.298], [3.628, 7.805, 13.251], [6.348, 1.22, 13.528], [2.661, 2.784, 15.853], [0.983, 4.109, 14.736], [2.47, 2.849, 13.339], [5.583, 3.914, 14.604], [0.123, 3.262, 12.796], [5.266, 8.404, 12.253], [8.5, 3.845, 17.75], [6.417, 7.833, 13.741], [5.396, 9.873, 16.454], [1.468, 6.844, 17.875], [1.023, 6.794, 15.7]]}, "structure_after_r2SCAN": {"cell_angstrom": [10.5, 10.5, 29.0], "elements": "O O O O O Si Si O Si Si Si Si O O O O O O Si O O O Si O Si Si O Si Si O O O O O O Si O O O O Si O O O O Si Si Si O O O Si Si Si O O O O O O O Si O O O Si O O Si Si O O Hf O O O Hf Hf O O O O Hf O O Hf O O Hf O Hf O O O Hf O O O O O Hf Hf O O O O O O O Hf O O O O O O O Hf Hf Hf Hf O O O O O Hf O O Hf Hf O O Hf Hf O O Hf Hf O Hf Hf O O O Mg Mg O Mg O O Mg Mg O Mg O Mg O Mg O Mg O Mg O O Mg O Mg", "tags": "000111011101001011000011101100111010001100010100101011000010011110001111122112112121112111222211122221122222211211121122211122222212112112111221111111111111111111111111", "positions_angstrom": [[0.65, 7.372, 8.868], [7.923, 1.244, 9.097], [8.606, 9.774, 6.084], [4.333, 2.186, 11.349], [3.056, 10.279, 11.021], [7.425, 7.098, 10.252], [7.054, 9.508, 6.527], [5.101, 10.483, 12.57], [7.936, 2.86, 9.469], [7.293, 8.961, 14.371], [3.577, 5.791, 7.459], [10.156, 9.24, 14.647], [9.646, 9.429, 8.392], [1.666, 3.479, 5.532], [8.918, 7.842, 10.388], [0.365, 2.667, 7.63], [1.937, 3.671, 10.608], [2.575, 5.935, 11.653], [6.63, 6.561, 7.262], [2.725, 1.775, 7.154], [2.504, 6.864, 6.86], [7.392, 6.573, 8.707], [3.234, 2.133, 14.306], [1.052, 1.298, 11.542], [5.406, 3.44, 11.19], [6.426, 0.661, 8.834], [5.486, 0.313, 10.06], [8.954, 3.214, 12.416], [10.016, 9.482, 6.824], [9.395, 3.806, 5.759], [8.879, 3.182, 10.777], [6.217, 8.081, 10.559], [8.496, 1.423, 17.425], [0.58, 0.2, 6.641], [6.121, 3.578, 12.625], [1.262, 1.297, 7.643], [8.175, 3.65, 8.072], [7.003, 2.709, 5.833], [6.422, 3.094, 10.004], [4.501, 4.657, 10.713], [0.353, 3.848, 6.484], [1.536, 0.612, 9.072], [5.041, 6.431, 7.551], [10.085, 0.287, 15.009], [3.737, 4.37, 6.713], [3.203, 6.289, 13.124], [5.783, 1.675, 6.142], [3.136, 2.977, 6.148], [1.057, 8.654, 14.159], [4.432, 2.27, 5.415], [2.571, 0.676, 14.462], [7.929, 3.869, 6.486], [2.948, 4.958, 10.417], [1.518, 0.081, 10.565], [6.676, 9.743, 8.1], [6.801, 7.912, 6.357], [5.627, 1.62, 7.777], [6.175, 0.134, 5.7], [4.596, 5.604, 13.693], [0.434, 5.36, 7.1], [0.163, 8.031, 6.407], [10.148, 8.449, 9.592], [0.564, 9.303, 10.673], [8.51, 4.46, 13.392], [6.911, 8.373, 15.867], [0.928, 6.899, 7.313], [2.892, 5.455, 8.89], [7.207, 5.324, 6.375], [4.451, 0.587, 11.225], [1.419, 2.824, 11.873], [6.887, 10.536, 14.704], [2.106, 5.891, 14.255], [10.251, 2.961, 17.747], [1.476, 0.405, 21.187], [10.221, 8.511, 23.197], [6.696, 6.737, 19.561], [6.745, 7.761, 17.731], [3.224, 1.822, 21.67], [10.23, 6.809, 19.594], [10.221, 1.645, 19.512], [6.725, 0.452, 23.142], [3.983, 8.701, 15.757], [10.222, 7.07, 21.673], [8.808, 8.833, 13.837], [3.215, 4.312, 19.187], [8.414, 5.292, 19.135], [4.972, 8.185, 21.383], [3.224, 1.687, 19.468], [1.554, 0.354, 19.094], [7.108, 2.929, 15.619], [4.973, 9.658, 22.772], [8.484, 5.657, 21.188], [3.223, 0.453, 23.143], [8.47, 8.183, 21.386], [3.16, 2.972, 17.618], [4.92, 1.379, 17.343], [10.198, 5.58, 15.423], [6.719, 8.511, 23.2], [4.972, 2.936, 21.38], [6.724, 5.701, 23.142], [4.973, 4.408, 22.77], [1.521, 5.592, 19.011], [10.127, 2.901, 15.66], [10.226, 5.702, 23.147], [3.223, 5.703, 23.145], [3.224, 8.513, 23.198], [8.484, 0.405, 21.188], [1.475, 5.655, 21.188], [10.225, 0.451, 23.145], [8.486, 4.69, 15.405], [10.216, 4.345, 19.274], [8.473, 2.934, 21.385], [3.255, 6.809, 19.516], [8.196, 8.989, 18.506], [0.002, 9.69, 18.816], [1.472, 8.183, 21.386], [8.464, 6.566, 17.564], [10.002, 7.958, 17.929], [3.221, 7.073, 21.672], [6.72, 7.072, 21.673], [1.473, 9.658, 22.772], [6.654, 4.169, 19.182], [4.931, 3.95, 17.318], [1.446, 4.142, 17.524], [4.978, 0.409, 21.187], [10.225, 3.261, 23.194], [8.473, 9.657, 22.772], [6.721, 3.262, 23.196], [1.476, 2.934, 21.383], [1.475, 4.407, 22.772], [8.618, 0.325, 19.05], [3.225, 3.261, 23.197], [5.018, 6.681, 17.438], [4.926, 5.398, 19.01], [6.722, 1.824, 21.672], [5.603, 9.378, 18.037], [10.018, 8.409, 16.056], [8.476, 4.407, 22.772], [4.813, 0.311, 19.062], [6.724, 1.33, 19.415], [6.66, 2.766, 17.586], [10.224, 1.82, 21.67], [4.974, 5.658, 21.186], [1.414, 1.51, 17.459], [7.433, 5.814, 11.193], [6.865, 5.706, 12.93], [2.905, 9.269, 14.134], [8.322, 1.895, 13.114], [5.231, 7.112, 14.989], [6.773, 5.627, 15.072], [4.804, 2.183, 14.432], [1.03, 1.388, 15.495], [3.416, 8.005, 17.632], [3.079, 9.676, 18.728], [8.546, 1.486, 15.091], [3.628, 7.856, 13.032], [6.326, 1.465, 13.315], [2.582, 2.972, 15.58], [0.98, 4.277, 14.564], [2.491, 2.978, 13.111], [5.548, 4.013, 14.57], [0.118, 3.407, 12.686], [5.22, 8.524, 12.032], [8.453, 3.994, 17.488], [6.368, 7.977, 13.508], [5.327, 10.14, 16.059], [1.421, 7.074, 17.518], [0.983, 7.009, 15.37]]}, "run_times": ["melt and quench of 2 cells with the learned potential PET-MAD, 64 runs (168 atoms): 2,048 to 5,435 s each on 4 vCPUs (AMD EPYC, Intel Xeon).", "r²SCAN relaxation, 128 runs (168 atoms): 111 to 1,016 s each on 16 vCPUs (AMD EPYC, Intel Xeon).", "HSE06 single point, 4 runs (168 atoms): 385 to 671 s each on 16 vCPUs (AMD EPYC, Intel Xeon)."]}